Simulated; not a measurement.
{"subject": "Diffusion of one Ru adatom on Cu(100) under 1.5% of biaxial compression", "series": ["Adatoms on Cu(100) under 1.5% of biaxial compression, in which the adatom changes", "Ru adatoms on Cu(100), under strain, in which the biaxial strain changes"], "substrate": "The cell has Cu₈₀ and one adatom, in 9.92 × 9.92 Å at 90°, and is 22.6 Å high. It was cut from the fcc crystal (a = 3.561 Å in r²SCAN+rVV10), with close-packed rows along x, and its lowest 32 atoms are held. The clean slab was relaxed in each semilocal method, also from one random shake, which found nothing lower by over 0.02 eV. No other reconstruction was tried, whatever the real face does.", "method": {"r²SCAN+rVV10": "Plane-wave PAW in the DFT code, with a cutoff of 450 eV (the middle of a smooth one), 3 × 3 k-points centred on Γ, Gaussian smearing of 0.15 eV extrapolated to zero, and a dipole correction. Spin is collinear, with a free moment. Each site and saddle is converged to 0.03 eV/Å on DFT's own forces, and each saddle's DFT curvature along its path is negative or nearly zero, unless a doubt says otherwise. Forces had an SCF tolerance of 1e-6 eV an atom, which is looser than the default. Each energy had the default, and the program's search for lower electronic states.", "PBEsol": "Converged in the same way at its own lattice constant (+0.1%), with a cutoff of 420 eV. Its points began at r²SCAN+rVV10's, and it had no search of its own for other sites or paths.", "RPBE": "Converged in the same way at its own lattice constant (+3.2%), with a cutoff of 420 eV. Its points began at r²SCAN+rVV10's, and it had no search of its own for other sites or paths.", "search": "The learned potential PET-MAD-S v1.6.0 and then PET-OMat-S v1.0.0, corrected to this case's 24 r²SCAN+rVV10 points, proposed the structures. From 3 unlike places it found 1 site and traced 1 path between sites, and 2 exchanges with one surface atom, of which DFT followed the lowest if it came within about 0.6 eV of the hops. Every energy here is DFT's, but which sites a saddle joins, and the stability of each point in other directions, rest on that corrected potential.", "left_out": "The energies have no zero-point or thermal part, and no spin–orbit coupling. The cell is neutral, and the surface has no defects but those named."}, "known_errors": ["No measurement on a strained, capped, alloyed or partly covered metal was compared. Against 87 measured barriers on flat faces, mostly of metals, r²SCAN+rVV10's median error is 26% (0.08 eV), more often too high than too low, which misses our mark of 20%. Between cases that share an adatom or a substrate and differ by over 0.1 eV, it has the right order in 169 of 186 pairs, with a mean error of 47% of the mean difference. The measurements have errors too, and those of different laboratories sometimes differ severalfold. On the 67 that all three have, the median errors are 25% in r²SCAN+rVV10, 26% in PBEsol and 19% in RPBE.", "Against 26 measured adsorption energies of metal atoms, nearly all on metals, r²SCAN+rVV10's median error is 26% (0.53 eV; always guessing the measured median gives 15%), and it binds too strongly in 21. That misses our mark of 10%.", "A harder search from other starts, begun on another potential, was made for 24 random cases of this sort. It changed none of 31 barriers by over 0.03 eV, and 2 more had a value in only one of the searches. Rearranged structures are only met by chance, and it met one over 0.1 eV below the usual search's lowest in 1 of those cases. In one its lowest site was 1.6 eV (20%) higher.", "In 15 random cases on flat metals, two more layers with a finer k-mesh and more vacuum changed barriers by a mean of 0.01 eV (2% of their mean size) and at most 0.03 eV, and adsorption energies by a mean of 0.04 eV (1% or less of their mean size) and at most 0.14 eV. In 1 case the larger cell gave no barrier. In one more the two cells' lowest sites were unlike structures, 2.8 eV apart.", "In 11 random cases on flat metals, a wider cell changed barriers by a mean of 0.01 eV (3% of their mean size) and at most 0.07 eV, and adsorption energies by a mean of 0.04 eV (1% of their mean size) and at most 0.11 eV. In one more the two cells' lowest sites were unlike structures, 1.1 eV apart."], "meanings": "An adsorption energy is from the clean slab and the free atom, and is negative where the atom binds. A barrier for hopping is the highest saddle on the lowest route that was found from the adatom's lowest site to a copy of it, less that site's energy. A structure counts as rearranged, and not as a site, if an atom of the slab has left its place, or if the adatom lies over 2 Å below where it would touch the slab from above (by covalent radii). In an exchange the adatom takes a surface atom's place, and that atom becomes the adatom. Its barrier also counts from the lowest site.", "energies_eV": {"barrier for hopping, in the easiest direction": {"r²SCAN+rVV10": 0.697, "PBEsol": 0.886, "RPBE": 0.739}, "barrier for exchange with a surface atom": {"r²SCAN+rVV10": 0.949, "PBEsol": 0.87, "RPBE": 0.741}, "adsorption energy": {"r²SCAN+rVV10": -3.835, "PBEsol": -4.492, "RPBE": -3.159}}, "agreement_between_methods": ["The barrier for hopping spans 0.189 eV among these 3 methods, or 24% of their mean size.", "The adsorption energy spans 1.333 eV among these 3 methods, or 35% of their mean size.", "Of the easiest hop and exchange, the easiest hop is lower in r²SCAN+rVV10, while the two lie within 0.02 eV in PBEsol and RPBE.", "They agree on the sign of each energy that more than one of them gives."], "rates_per_second": {"about": "At 25, 100, 250 and 400 °C, for crossing one copy of that saddle from the site that its barrier counts from, by transition-state theory with no tunnelling or recrossing. Every method takes r²SCAN+rVV10's prefactors, which treat the adatom alone, on a held slab, as a quantum harmonic oscillator. The prefactors haven't been checked against measurements, and an error of 0.1 eV in a barrier changes a rate 49-fold at 25 °C and 5.6-fold at 400 °C.", "hopping, in the easiest direction": {"prefactor": "3.9e12, 3.9e12, 3.9e12, 3.9e12 (from vibrations of 3.6, 3.6 and 4.8 THz at the site, and 3.2 and 4.9 THz across the saddle)", "r²SCAN+rVV10": "6.5e0, 1.5e3, 7.5e5, 2.3e7", "PBEsol": "4.1e-3, 4.2e0, 1.1e4, 9.0e5", "RPBE": "1.3e0, 4.1e2, 3.0e5, 1.1e7", "fastest_over_slowest": "1.6e3, 3.6e2, 66, 26"}, "exchange with a surface atom": {"prefactor": "3.9e12, 3.9e12, 3.9e12, 3.9e12 (assumed to be that for hopping in the easiest direction, so these rates may be tenfold off or more)", "r²SCAN+rVV10": "3.6e-4, 5.9e-1, 2.8e3, 3.0e5", "PBEsol": "7.7e-3, 6.9e0, 1.6e4, 1.2e6", "RPBE": "1.2e0, 3.8e2, 2.8e5, 1.1e7", "fastest_over_slowest": "3.3e3, 6.4e2, 1.0e2, 36"}}, "routes_in_r²SCAN+rVV10": {"barrier for hopping, in the easiest direction": "Routes of this height span the whole plane. On the corrected potential one of them has 1 move, of 2.5 Å, and advances by (0.0, -2.5) Å.", "barrier for exchange with a surface atom": "On the corrected potential the Cu atom that is pushed out ends 3.6 Å from where the adatom was."}, "sites_and_saddles_in_r²SCAN+rVV10": {"lowest site": {"place": "a fourfold hollow", "nearest_neighbours_A": "3 Cu at 2.44, 1 Cu at 2.45", "height_over_the_clean_slab's_outermost_atom_A": 1.67, "most_displaced_atom_of_the_slab": "Cu, by 0.07 Å", "adatom's_Bader_charge_e": -0.02, "adatom's_Hirshfeld_moment_muB": 2.25, "cell's_moment_muB": 2.2, "change_in_the_work_function_eV": -0.28, "atoms_around_the_adatom_A": "Ru 0.00 0.00 0.00; Cu -1.28 -1.28 -1.64; Cu -1.28 1.29 -1.64; Cu 1.29 -1.28 -1.64; Cu 1.29 1.29 -1.64; Cu 0.00 0.00 -3.43"}, "saddle of the hop": {"energy_over_the_lowest_site_eV": 0.697, "place": "a bridge", "nearest_neighbours_A": "2 Cu at 2.36", "height_over_the_clean_slab's_outermost_atom_A": 1.84, "most_displaced_atom_of_the_slab": "Cu, by 0.15 Å", "adatom's_Bader_charge_e": 0.07, "adatom's_Hirshfeld_moment_muB": 2.62, "cell's_moment_muB": 2.45, "change_in_the_work_function_eV": -0.35, "adatom's_rough_share_of_the_motion_along_the_path": 0.91, "atoms_around_the_adatom_A": "Ru 0.00 0.00 0.00; Cu -1.34 0.00 -1.94; Cu 1.34 0.00 -1.94; Cu -1.22 2.44 -1.76; Cu -1.23 -2.44 -1.76; Cu 1.23 2.44 -1.76; Cu 1.23 -2.44 -1.76; Cu 0.00 1.25 -3.63; Cu 0.00 -1.25 -3.63; Cu -3.74 0.00 -1.85; Cu 3.74 0.00 -1.85"}, "saddle of the exchange": {"energy_over_the_lowest_site_eV": 0.949, "nearest_neighbours_A": "2 Cu at 2.36, 1 Cu at 2.38, 1 Cu at 2.55", "height_over_the_clean_slab's_outermost_atom_A": 1.2, "most_displaced_atom_of_the_slab": "Cu, by 1.56 Å, with its neighbours 2 Cu at 2.27, 1 Ru at 2.38, 1 Cu at 2.46 Å", "adatom's_Bader_charge_e": -0.01, "adatom's_Hirshfeld_moment_muB": 2.21, "cell's_moment_muB": 2.36, "change_in_the_work_function_eV": -0.09, "adatom's_rough_share_of_the_motion_along_the_path": 0.38, "atoms_around_the_adatom_A": "Ru 0.00 0.00 0.00; Cu 1.77 -0.98 -1.21; Cu -0.98 1.77 -1.21; Cu -1.68 -1.68 -0.19; Cu 1.60 1.61 -1.16; Cu 0.32 0.32 -2.83; Cu 0.43 -2.12 -2.96; Cu -2.12 0.43 -2.96; Cu -0.71 -3.44 -1.23; Cu -3.44 -0.71 -1.23; Cu 1.72 -3.40 -1.21; Cu -3.40 1.72 -1.21; Cu -2.02 -2.02 -2.87; Cu 2.83 0.38 -2.98; Cu 0.38 2.83 -2.98"}, "end of the exchange": {"nearest_neighbours_A": "1 Cu at 2.45, 2 Cu at 2.50, 3 Cu at 2.57, 2 Cu at 2.58, 1 Cu at 2.61", "height_over_the_clean_slab's_outermost_atom_A": 0.13, "most_displaced_atom_of_the_slab": "Cu, by 2.50 Å, with its neighbours 1 Cu at 2.38, 2 Cu at 2.42, 1 Ru at 2.45 Å", "place": "in the place of the atom that it pushed out", "adatom's_Bader_charge_e": -0.13, "adatom's_Hirshfeld_moment_muB": 1.31, "cell's_moment_muB": 1.51, "change_in_the_work_function_eV": -0.12, "atoms_around_the_adatom_A": "Ru 0.00 0.00 0.00; Cu -1.34 -1.34 1.55; Cu 2.49 -0.04 -0.12; Cu -0.04 2.49 -0.12; Cu -0.04 -2.56 -0.08; Cu -2.56 -0.04 -0.08; Cu 1.21 1.21 -1.92; Cu 1.20 -1.27 -1.90; Cu -1.28 1.20 -1.89; Cu -1.28 -1.28 -1.89; Cu 2.42 2.43 -0.12; Cu 2.43 -2.51 -0.11; Cu -2.51 2.43 -0.12; Cu -2.56 -2.55 -0.11; Cu -0.04 -0.04 -3.72"}}, "clean_surface": {"work_function_eV": {"r²SCAN+rVV10": 4.64, "PBEsol": 4.67, "RPBE": 4.32}, "top_layer's_d_band_centre_from_the_Fermi_level_eV": {"r²SCAN+rVV10": {"Cu": -2.54}}}, "free_atom": {"moment_muB": {"r²SCAN+rVV10": 4.0, "PBEsol": 4.0, "RPBE": 4.0}}, "run_times": ["r²SCAN+rVV10 relaxation of a bulk metal in the DFT code (1 atoms): 8 s on 8 vCPUs (AMD EPYC).", "r²SCAN+rVV10 relaxation of a clean slab (80 atoms): 369 s on 16 vCPUs (AMD EPYC).", "search for sites and paths on the learned potential PET-MAD-S v1.6.0 (81 atoms): 155 s on 8 vCPUs (AMD EPYC).", "r²SCAN+rVV10 single points that steer the search in the DFT code, 5 runs (81 atoms): 86 to 623 s each on 16 vCPUs (AMD EPYC, Intel Xeon).", "search for sites and paths on the learned potential PET-OMat-S v1.0.0, corrected to the DFT points so far, 3 runs (81 atoms): 165 to 191 s each on 8 vCPUs (AMD EPYC, Intel Xeon).", "r²SCAN+rVV10 points that settle a minimum, and its search for lower states, in the DFT code, 2 runs (81 atoms): 310 to 1,804 s each on 16 vCPUs (AMD EPYC, AMD EPYC 9755).", "r²SCAN+rVV10 points that settle a saddle, and its search for lower states, in the DFT code, 2 runs (81 atoms): 911 to 1,573 s each on 16 vCPUs (AMD EPYC 9755, Intel Xeon).", "r²SCAN+rVV10 single point of a clean slab, with the search for lower states, in the DFT code (80 atoms): 516 s on 16 vCPUs (AMD EPYC).", "r²SCAN+rVV10 states of a free atom in the DFT code (1 atoms): 40 s on 8 vCPUs (AMD EPYC).", "r²SCAN+rVV10 single points for the adatom's vibrations in the DFT code, 2 runs (81 atoms): 463 to 938 s each on 16 vCPUs (AMD EPYC 9R45, Intel Xeon).", "PBEsol relaxation of a bulk metal in the DFT code (1 atoms): 7 s on 8 vCPUs (AMD EPYC).", "PBEsol relaxation of a clean slab, 2 runs (80 atoms): 28 to 242 s each on 16 vCPUs (AMD EPYC).", "PBEsol single point of a clean slab, with the search for lower states, in the DFT code (80 atoms): 342 s on 16 vCPUs (AMD EPYC).", "PBEsol states of a free atom in the DFT code (1 atoms): 14 s on 8 vCPUs (AMD EPYC).", "PBEsol points that settle a minimum, and its search for lower states, in the DFT code (81 atoms): 243 s on 16 vCPUs (AMD EPYC).", "PBEsol points that settle a saddle, and its search for lower states, in the DFT code, 2 runs (81 atoms): 348 to 750 s each on 16 vCPUs (AMD EPYC, Intel Xeon).", "RPBE relaxation of a bulk metal in the DFT code (1 atoms): 6 s on 8 vCPUs (AMD EPYC).", "RPBE relaxation of a clean slab, 2 runs (80 atoms): 22 to 337 s each on 16 vCPUs (AMD EPYC).", "RPBE single point of a clean slab, with the search for lower states, in the DFT code (80 atoms): 310 s on 16 vCPUs (AMD EPYC).", "RPBE states of a free atom in the DFT code (1 atoms): 16 s on 8 vCPUs (AMD EPYC).", "RPBE points that settle a minimum, and its search for lower states, in the DFT code (81 atoms): 456 s on 16 vCPUs (Intel Xeon 6975P-C).", "RPBE points that settle a saddle, and its search for lower states, in the DFT code, 2 runs (81 atoms): 346 to 687 s each on 16 vCPUs (AMD EPYC, Intel Xeon)."]}